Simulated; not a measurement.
{"formula": "Ni7Pd5", "space_group": "C2/m", "property": "band gap", "method": {"name": "HSE06, without phonons or spin–orbit coupling", "program": "dft", "known_error": "In our tests HSE06 closed several narrow gaps, of up to 0.3 eV, and an optical one of 0.75 eV. A zero can also be false where the real crystal has a lower symmetry."}, "notes": ["The remaining notes are on the crystal's structure and ground state.", "r²SCAN can give a metal moments that are too large, or that the real one lacks, and can choose the wrong order."], "structure": {"cell": {"a": 13.344, "b": 2.651, "c": 9.717, "beta": 117.99}, "sites": [["Ni", "2a", 0, 0, 0], ["Ni", "4i", 0.1296, 0, 0.7455], ["Ni", "4i", 0.1661, 0, 0.495], ["Ni", "4i", 0.4705, 0, 0.7446], ["Pd", "2d", 0, 0.5, 0.5], ["Pd", "4i", 0.1994, 0, 0.258], ["Pd", "4i", 0.3404, 0, 0.0082]], "relaxed_in": "r²SCAN", "starting_structure": "a calculated one from the Alexandria database"}, "values": {"band_gap_eV": 0.0}, "ground_state": {"method": "r²SCAN", "program": "dft", "energy_above_hull_meV_per_atom": 68, "band_gap_eV": 0.0, "magnetic_order": "ferromagnetic"}, "notes_on_the_results": {"notes": ["Neither spin has a gap at the Fermi level in HSE06."]}, "run_times": {"this_property": ["HSE06 single point with band energies (12 atoms, 120 k-points, bands at 13 k-points, spin-polarised): 3.1 min on 16 vCPUs (AMD EPYC).", "HSE06 single point (12 atoms, 120 k-points, spin-polarised): 2.9 min on 16 vCPUs (AMD EPYC).", "Together these used 96 vCPU-minutes."]}}